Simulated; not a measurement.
{"formula": "Zr4IrAg", "space_group": "P4/mmm", "property": "Mössbauer parameters", "of": {"nucleus": "193Ir"}, "method": {"name": "r²SCAN", "program": "dft", "known_error": "These runs use's own PAW data, which differ from the ground state's."}, "notes": ["Spin–orbit coupling is left out, which can move the gradients at and beside Ir. In our tests it moved some heavy elements' by next to nothing, and Bi's in Bi₂Se₃ by over half."], "values": {"sites": {"Ir": {"isomer_shift_mm_per_s": 1.65, "quadrupole_splitting_mm_per_s": -2.0, "Vzz_1e21_V_per_m2": -13.0, "asymmetry": 0, "Vzz_axis": "along c"}}}, "structure": {"cell": {"a": 3.304, "c": 11.225}, "sites": [["Zr", "2g", 0, 0, 0.3291], ["Zr", "2h", 0.5, 0.5, 0.1452], ["Ir", "1a", 0, 0, 0], ["Ag", "1d", 0.5, 0.5, 0.5]], "relaxed_in": "r²SCAN", "starting_structure": "a guess, made by putting other elements into a known structure and scaling its cell"}, "ground_state": {"method": "r²SCAN", "program": "dft", "energy_above_hull_meV_per_atom": 56, "magnetic_order": "none"}, "notes_on_the_results": {"notes": ["The parameters are for atoms at rest. Velocities are for the γ ray of 73 keV. The splitting has the sign of eQVzz, for the ground level's tabulated quadrupole moment Q of +751 mb (Stone, IAEA, INDC(NDS)-0833, 2021).", "By Löwdin's projections in the DFT code, Ir's d orbitals hold 8.05 electrons, and dxy + dx²−y² − (dxz + dyz)/2 − dz² is +0.09, with z along the axis of Vzz. These counts move charge from anions to cations, so they compare only between sites with like neighbours, and to about 0.03 electron. A positive imbalance makes Vzz more positive, but uneven p orbitals, which aren't counted, often outweigh it.", "The isomer shift is against Ir metal, from the density at the nucleus by a straight line that is fitted to the measured shifts of 7 sites. So few sites make the known error itself unsure, and five of them are complex ions, which we calculated in salts of our own choice."]}, "run_times": {"this_property": ["r²SCAN single point with electric field gradients (6 atoms, 3,240 k-points): 83 s on 4 vCPUs (Intel Xeon).", "r²SCAN single point with electric field gradients on a coarser k-mesh as a check (6 atoms, 1,536 k-points): 41 s on 4 vCPUs (Intel Xeon).", "r²SCAN single point (6 atoms, 726 k-points): 12 s on 4 vCPUs (AMD EPYC).", "Together these used 9.1 vCPU-minutes."]}}